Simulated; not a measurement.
{"material": "Ta₂Si on diamond(111)", "family": "contacts to diamond", "design": {"semiconductor": "diamond", "face": "(111)", "contact": "Ta2Si", "termination": null}, "name": "Ta₂Si on diamond(111)", "semiconductor": "diamond", "semiconductor_face": "(111)", "contact": "Ta2Si", "contact_structure": "CuAl₂ type", "contact_space_group": "I4/mcm", "spin": "none, so any magnetic order is left out", "terminating_element": null, "segregated_element": null, "method": "Periodic cells of alternating semiconductor and contact, each with two interfaces and its own orientation of the contact, which takes the strain. The learned potential PET-MAD chose each cell's endings and arrangement. Our DFT code then relaxed all but the semiconductor's middle in r²SCAN (PAW, 480 eV). A barrier joins r²SCAN's Fermi level to the bulk's HSE06 band edges through the electrostatic potential in that middle, with spin–orbit coupling in the valence edge. It and the interface energy are means of the cell's two interfaces. The interface energy is against the bulk semiconductor and the strained contact, whose strain energy is the learned potential's, at the chemical potentials given, which are in the middle of any range that is left free, and against the pure element for any added atoms. That with no reservoir has each cell at the potentials that favour it least, of those that the two crystals allow. A relaxation has settled once its forces are under 0.12 eV/Å and the next step promises under 0.03 eV, or once they are under 0.35 eV/Å and two steps have gained under 0.03 eV.", "check_against_measurements": {"summary": "This method failed its comparison with measurements on such contacts. Against published hole barriers of 38 contacts on bare or terminated diamond, it was 0.62 eV off (root mean square), and 0.31 eV too high on average. The difference between two contacts or terminations was 0.66 eV off, which ties with the 0.67 eV of predicting none. Compounds and interface energies are unchecked. That comparison came before terminated faces were made to keep their order, and a rerun of most of those cases was no better. The calculated gap is 5.30 eV, against a measured 5.47 (as quoted by Baumann and Nemanich, Journal of Applied Physics 83, 2072, 1998). So these values are this method's, and aren't known to be a real contact's.", "properties": {}}, "notes": ["with one cell, the barrier is that of the arrangement found, and another search could give a different one", "every interface is clean and at 0 K; the search lets the outer 3 to 4 Å of each crystal mix, which for a reactive metal can take up most or all of the contact, as that may be only 11 Å thick", "the search is short and can miss the lowest arrangement, and the barriers have no image lowering or band bending", "the k-mesh is shifted to leave out the zone's centre, so states at a band's very edge aren't sampled; a negative barrier means that the Fermi level lies in the band, and its size is rough", "VASP supplied the band edges' small steps from the k-mesh to the true extrema, and the spin–orbit shift"], "electron_barrier_eV": 4.11, "hole_barrier_eV": 1.19, "hse06_band_gap_eV": 5.3, "interface_energy_J_per_m2": 2.87, "interface_energy_with_no_reservoir_J_per_m2": 3.21, "values_are": "means over the cells", "cells_without_a_result": 0, "barrier_standard_error_eV": 0.14, "barrier_standard_error_is": "from the 0.14 eV by which such a contact's cells usually scatter", "chemical_potentials_against_the_elements_eV": {"C": 0.0, "Ta": -0.46, "Si": -0.92}, "cells": [{"contact_face": "(110)", "contact_strains_percent": [0.0, -0.4], "area_angstrom2": 22.0, "formula": "C74Si4Ta10", "electron_barrier_eV": 4.11, "hole_barrier_eV": 1.19, "interface_energy_J_per_m2": 2.87, "k_mesh": [6, 6, 1], "largest_force_eV_per_angstrom": 0.212, "relaxation_settled": true, "thickest_mixed_layer_angstrom": 0.0, "contact_atoms": 14, "contact_atoms_over_3.6_angstrom_from_the_semiconductors": 4, "structure_from_the_learned_potential": {"lattice_angstrom": [[5.035, 0.0, 0.0], [-2.518, 4.361, 0.0], [0.755, -0.302, 29.604]], "species": ["Ta", "Ta", "Ta", "C", "C", "C", "C", "C", "C", "C", "C", "C", "C", "C", "C", "C", "C", "C", "C", "C", "C", "C", "C", "C", "C", "C", "C", "C", "C", "C", "C", "C", "C", "C", "C", "C", "C", "C", "C", "C", "C", "C", "C", "C", "C", "C", "C", "C", "C", "C", "C", "C", "C", "C", "C", "C", "C", "C", "C", "C", "C", "C", "C", "C", "C", "C", "C", "C", "C", "C", "C", "C", "C", "C", "C", "C", "C", "Ta", "Ta", "Ta", "Si", "Si", "Ta", "Ta", "Ta", "Ta", "Si", "Si"], "cartesian_positions_angstrom": [[0.908, 0.898, -11.812], [3.472, 2.287, -10.437], [0.933, 3.824, -10.396], [1.516, 0.608, -9.946], [3.779, 0.752, -8.482], [-0.022, 2.898, -8.491], [1.294, 0.714, -8.486], [2.502, 2.918, -8.479], [1.248, 3.64, -8.007], [0.012, 1.454, -7.999], [-1.263, 3.627, -7.95], [2.525, 1.468, -7.945], [0.006, 1.457, -6.428], [1.257, 3.641, -6.428], [-1.258, 3.634, -6.411], [2.515, 1.463, -6.412], [5.04, 0.007, -5.916], [1.256, 2.185, -5.913], [0.0, 4.368, -5.907], [3.775, 2.182, -5.907], [5.03, -0.001, -4.368], [-1.258, 2.179, -4.365], [1.26, 2.181, -4.367], [-0.002, 4.36, -4.368], [1.259, 0.728, -3.857], [0.002, 2.906, -3.86], [3.772, 0.726, -3.854], [2.516, 2.905, -3.856], [1.259, 0.727, -2.313], [0.0, 2.907, -2.313], [3.777, 0.727, -2.313], [2.518, 2.907, -2.313], [2.518, 1.454, -1.799], [1.259, 3.634, -1.799], [0.0, 1.454, -1.799], [-1.259, 3.634, -1.799], [2.518, 1.454, -0.257], [1.259, 3.634, -0.257], [0.0, 1.454, -0.257], [-1.259, 3.634, -0.257], [-1.259, 2.18, 0.257], [-2.518, 4.361, 0.257], [1.259, 2.18, 0.257], [0.0, 4.361, 0.257], [-1.259, 2.18, 1.799], [-2.518, 4.361, 1.799], [1.259, 2.18, 1.799], [0.0, 4.361, 1.799], [0.0, 2.907, 2.313], [1.259, 0.727, 2.313], [2.518, 2.907, 2.313], [3.777, 0.727, 2.313], [0.003, 2.901, 3.856], [1.262, 0.722, 3.859], [2.519, 2.905, 3.862], [3.776, 0.724, 3.856], [1.256, 3.634, 4.368], [0.001, 1.448, 4.372], [-1.255, 3.628, 4.371], [2.521, 1.452, 4.371], [1.255, 3.628, 5.908], [0.003, 1.444, 5.91], [-1.254, 3.625, 5.914], [2.52, 1.446, 5.917], [2.517, 4.348, 6.412], [1.263, 2.176, 6.416], [-1.251, 2.169, 6.426], [2.511, -0.002, 6.432], [2.515, 4.341, 7.946], [1.268, 2.18, 7.958], [-0.012, 4.356, 8.002], [-1.249, 2.167, 8.006], [1.227, 0.733, 8.484], [2.533, 2.891, 8.483], [3.772, 0.694, 8.482], [0.023, 2.909, 8.484], [1.0, 0.818, 9.944], [-0.921, 2.005, 10.395], [1.582, 3.556, 10.443], [1.622, 0.578, 11.81], [2.886, 2.751, 12.608], [0.367, 2.78, 12.623], [4.184, 0.585, 13.39], [-0.88, 3.547, 14.798], [1.649, 1.981, 14.804], [4.136, 0.585, 16.217], [0.396, 2.753, 16.982], [2.918, 2.781, 16.998]]}, "structure_relaxed_in_r2scan": {"lattice_angstrom": [[5.035, 0.0, 0.0], [-2.518, 4.361, 0.0], [0.599, -0.103, 29.618]], "species": ["Ta", "Ta", "Ta", "C", "C", "C", "C", "C", "C", "C", "C", "C", "C", "C", "C", "C", "C", "C", "C", "C", "C", "C", "C", "C", "C", "C", "C", "C", "C", "C", "C", "C", "C", "C", "C", "C", "C", "C", "C", "C", "C", "C", "C", "C", "C", "C", "C", "C", "C", "C", "C", "C", "C", "C", "C", "C", "C", "C", "C", "C", "C", "C", "C", "C", "C", "C", "C", "C", "C", "C", "C", "C", "C", "C", "C", "C", "C", "Ta", "Ta", "Ta", "Si", "Si", "Ta", "Ta", "Ta", "Ta", "Si", "Si"], "cartesian_positions_angstrom": [[0.974, 0.76, -11.849], [3.513, 2.183, -10.412], [0.989, 3.719, -10.394], [1.582, 0.659, -9.964], [3.779, 0.748, -8.49], [-0.036, 2.888, -8.502], [1.306, 0.717, -8.49], [2.508, 2.907, -8.487], [1.245, 3.633, -8.004], [0.015, 1.441, -8.001], [-1.266, 3.63, -7.967], [2.527, 1.46, -7.94], [0.01, 1.452, -6.429], [1.251, 3.64, -6.43], [-1.262, 3.637, -6.423], [2.522, 1.458, -6.411], [5.036, 0.001, -5.917], [1.262, 2.183, -5.915], [-0.004, 4.365, -5.91], [3.781, 2.184, -5.913], [5.032, 0.002, -4.371], [-1.255, 2.183, -4.367], [1.256, 2.184, -4.37], [-0.001, 4.361, -4.369], [1.258, 0.728, -3.857], [-0.001, 2.911, -3.853], [3.774, 0.728, -3.857], [2.518, 2.91, -3.859], [1.259, 0.727, -2.313], [0.0, 2.907, -2.313], [3.777, 0.727, -2.313], [2.518, 2.907, -2.313], [2.518, 1.454, -1.799], [1.259, 3.634, -1.799], [0.0, 1.454, -1.799], [-1.259, 3.634, -1.799], [2.518, 1.454, -0.257], [1.259, 3.634, -0.257], [0.0, 1.454, -0.257], [-1.259, 3.634, -0.257], [-1.259, 2.18, 0.257], [-2.518, 4.361, 0.257], [1.259, 2.18, 0.257], [0.0, 4.361, 0.257], [-1.259, 2.18, 1.799], [-2.518, 4.361, 1.799], [1.259, 2.18, 1.799], [0.0, 4.361, 1.799], [0.0, 2.907, 2.313], [1.259, 0.727, 2.313], [2.518, 2.907, 2.313], [3.777, 0.727, 2.313], [0.0, 2.902, 3.857], [1.258, 0.724, 3.859], [2.516, 2.906, 3.858], [3.778, 0.725, 3.857], [1.255, 3.633, 4.368], [-0.001, 1.452, 4.37], [-1.259, 3.629, 4.371], [2.52, 1.453, 4.373], [1.258, 3.626, 5.912], [0.008, 1.443, 5.91], [-1.256, 3.625, 5.915], [2.523, 1.447, 5.919], [2.517, 4.349, 6.411], [1.266, 2.173, 6.422], [-1.247, 2.171, 6.43], [2.512, -0.002, 6.433], [2.517, 4.348, 7.938], [1.274, 2.178, 7.97], [-0.008, 4.364, 8.008], [-1.236, 2.172, 8.004], [1.216, 0.73, 8.488], [2.537, 2.902, 8.487], [3.784, 0.699, 8.491], [0.044, 2.917, 8.505], [0.943, 0.78, 9.965], [-0.968, 2.094, 10.398], [1.547, 3.634, 10.416], [1.569, 0.699, 11.849], [2.836, 2.848, 12.611], [0.312, 2.895, 12.622], [4.153, 0.689, 13.392], [-0.956, 3.611, 14.825], [1.584, 2.098, 14.797], [4.028, 0.662, 16.232], [0.313, 2.817, 16.999], [2.826, 2.864, 17.011]]}}], "notes_on_the_results": {"notes": ["the search could add or remove atoms at the chemical potentials given, as if from a reservoir, and the interface energy includes what that gained; had the two crystals been their only source, with pure elements left over, the same cells would give 3.21 J/m², or less if those elements reacted in turn"]}, "run_times": ["structure search with the learned potential PET-MAD (88 atoms): 422 s on 16 vCPUs (Intel Xeon).", "r²SCAN relaxation in our DFT code (88 atoms): 134 s on 16 vCPUs (AMD EPYC).", "r²SCAN single point in our DFT code (88 atoms): 132 s on 16 vCPUs (AMD EPYC)."]}